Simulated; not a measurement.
{"formula": "LiH", "space_group": "Fm-3m", "property": "sound speeds, the Debye temperature, and rough estimates of the thermal conductivity", "method": {"name": "Christoffel's equation for sound, starting from the crystal as relaxed in BEEF-vdW", "program": "VASP 6.6.1", "run_in": "BEEF-vdW", "by_quantity": ["Debye temperature, longitudinal speed of sound, transverse speed of sound: BEEF-vdW, from the elastic constants"], "in_general": "The elastic constants, from strained cells in the ground state's own method, give the speeds and the Debye temperature. Cahill's model gives the conductivity of a glass, and Slack's formula a rough one for the crystal, with no scattering calculated and the anharmonicity guessed from Poisson's ratio. In our test on 51 measured crystals, with r²SCAN's elastic constants, Slack's was typically off by a factor of 2.6, either way. The ground state's own program gives the stresses. Our own scripts fit the elastic constants to them, and apply the published formulas."}, "values": {"longitudinal_sound_speed_of_a_polycrystal_in_km/s": 10.64, "shear_sound_speed_of_a_polycrystal_in_km/s": 7.16, "Debye_mean_of_the_sound_speeds_in_km/s": 7.76, "highest_sound_speed_in_any_direction_in_km/s": 11.32, "lowest_sound_speed_in_any_direction_in_km/s": 6.17, "acoustic_impedance_of_a_polycrystal_in_MRayl": 8.6, "Debye_temperature_from_the_elastic_constants_in_K": 1150, "least_lattice_thermal_conductivity_at_300_K_by_Cahill's_model_in_W/(m_K)": 1.87, "lattice_thermal_conductivity_at_300_K_by_Slack's_formula_in_W/(m_K)": 99.3}, "structure": {"cell": {"a": 4.021}, "sites": [["Li", "4a", 0, 0, 0], ["H", "4b", 0.5, 0.5, 0.5]], "relaxed_in": "BEEF-vdW", "starting_structure": "a measured one, of the deuterated compound, from the Crystallography Open Database"}, "notes_on_the_results": {"notes": ["Sound, from the elastic constants by VASP's BEEF-vdW: in a polycrystal 10.64 km/s lengthwise and 7.16 in shear, from a bulk modulus of 36.4 GPa, a shear modulus of 41.6 GPa and a density of 0.81 g/cm³. Its acoustic impedance is 8.6 MRayl.", "The three waves' speeds in km/s are 9.77, 7.90 and 7.90 along a. Over all directions they range from 6.17 to 11.32.", "Debye temperature: 1150 K, from a mean speed of 7.76 km/s, which is over the single crystal's directions and weights the slowest waves most.", "Cahill's model gives 1.87 W/(m K) at 300 K for the conductivity that its lattice would have as a glass, which is roughly the least that it could have.", "Slack's formula gives 99 W/(m K) at 300 K, for 2 atoms in the primitive cell and a Grüneisen parameter of 0.94, which is only guessed from Poisson's ratio, 0.09. No scattering of phonons was calculated."]}, "run_times": {"this_calculation": ["The learned potential PET-OMat, finite-difference Hessian to precondition DFT's relaxation, 2 runs (2 atoms): 1 s each on 4 vCPUs (AMD EPYC).", "VASP, BEEF-vdW relaxation in a fixed cell for the elastic constants, 2 runs (2 atoms, 10×10×10 k-mesh, 1 step): 14 to 15 s each on 16 vCPUs (AMD EPYC).", "Together these used 7.9 vCPU-minutes."]}}